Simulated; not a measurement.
{"formula": "Zr2PtZn", "space_group": "Amm2", "property": "relaxed structure and formation energy", "method": {"name": "r²SCAN", "program": "dft", "known_error": "On alloys and other crystals with few anions or none in our tests, it missed measured formation enthalpies by 0.05 eV per atom and volumes by 1.5% on average. Its competing phases and elements may have used any of our builds. Put on one zero, their energies agreed within 0.13 meV per atom in nine of ten, but about one magnetic run in fifty ended in another state."}, "notes": ["A learned potential took the relaxation's first steps, and DFT finished it. No distortion of lower symmetry was looked for, except any that an order of spins or orbitals brings, so the crystal may be unstable against one.", "The values with spin–orbit coupling rest on a further run, with no atom moved. All the others leave it out.", "The hull is built from a list of measured and predicted phases of these elements, in the same method. Most of those were relaxed by a learned potential and then loosely by DFT, which in a few left the potential's cell as it was.", "In our tests the cohesive energies of 22 transition metals missed by 0.4 eV per atom on average, and a compound carries its elements' errors in proportion.", "The states at the Fermi level are averaged over about 0.1 eV.", "A label such as Zr1 counts that element's sites, in the structure's order.", "The formation energy is relative to ω-Zr (lower in r²SCAN than its usual form), fcc Pt and hcp Zn.", "Our list of phases has no other structure of this formula, so none was compared."], "structure": {"cell": {"a": 4.243, "b": 3.451, "c": 10.36}, "sites": [["Zr", "2a", 0, 0, 0], ["Zr", "2b", 0.5, 0, 0.2902], ["Pt", "2a", 0, 0, 0.7265], ["Zn", "2b", 0.5, 0, 0.5637]], "relaxed_in": "r²SCAN", "before_relaxation": {"source": "a calculated one from the Alexandria database", "space_group": "Amm2", "cell": {"a": 4.308, "b": 3.41, "c": 10.462}, "sites": [["Zr", "2a", 0, 0, 0], ["Zr", "2b", 0.5, 0, 0.2948], ["Pt", "2a", 0, 0, 0.7263], ["Zn", "2b", 0.5, 0, 0.5662]]}}, "values": {"formation_energy_eV_per_atom": -0.706, "energy_above_hull_meV_per_atom": 59, "cohesive_energy_eV_per_atom": 5.34, "band_gap_eV": 0.0, "states_at_fermi_level_per_eV_per_atom": 0.82, "unenhanced_sommerfeld_coefficient_mJ_per_K2_per_mol_of_atoms": 1.94, "density_g_per_cm3": 9.7, "volume_Å3_per_atom": 18.96, "magnetic_order": "none", "formation_energy_with_spin_orbit_eV_per_atom": -0.706, "band_gap_with_spin_orbit_eV": 0.0, "states_at_fermi_level_with_spin_orbit_per_eV_per_atom": 0.82, "dimensions_of_bonding": 3, "is_polar": true, "nearest_neighbours_Å": {"Pt–Zn": 2.71, "Zr–Pt": 2.81, "Zr–Zn": 2.81}, "neighbours": {"Zr1": "4 Zn at 2.81 Å, 3 Pt (1 at 2.83 and 2 at 2.91 Å) and 6 Zr (2 at 3.45 and 4 at 3.49 Å)", "Zr2": "4 Pt at 2.81 Å, 3 Zn (1 at 2.83 and 2 at 2.91 Å) and 6 Zr (2 at 3.45 and 4 at 3.49 Å)", "Pt": "2 Zn at 2.71 Å and 7 Zr (4 at 2.81, 1 at 2.83 and 2 at 2.91 Å)", "Zn": "2 Pt at 2.71 Å and 7 Zr (4 at 2.81, 1 at 2.83 and 2 at 2.91 Å)"}, "shortest_distances_of_other_pairs_Å": {"Pt–Pt": 3.45, "Zn–Zn": 3.45}, "lowest_mixture_of_other_formulas": [{"formula": "ZrPt", "space_group": "Cmcm", "share_of_atoms": 0.5, "formation_energy_eV_per_atom": -1.207, "structure_is_from": "the Materials Project"}, {"formula": "ZrZn", "space_group": "Pm-3m", "share_of_atoms": 0.5, "formation_energy_eV_per_atom": -0.322, "structure_is_from": "the Materials Project"}], "energy_above_that_mixture_meV_per_atom": 59}, "notes_on_the_results": {"notes": ["No lower state came from starting with parallel or opposed spins."]}, "run_times": {"relaxation_and_ground_state": ["The learned potential PET-MAD, first guess at the structure, which DFT may not use (4 atoms): 10 s on 4 vCPUs (Intel Xeon).", "r²SCAN single point, 14 runs: from 8 s (4 atoms, 420 k-points, light settings) to 32 s (8 atoms, 210 k-points, spin-polarised, light settings) on 4 vCPUs (AMD EPYC), summing to 3.7 min.", "r²SCAN single point, 2 runs (8 atoms, 270 k-points, spin-polarised, light settings): 14 s each on 16 vCPUs (AMD EPYC).", "r²SCAN relaxation (4 atoms, 480 k-points, 6 steps): 20 s on 4 vCPUs (AMD EPYC).", "r²SCAN relaxation (4 atoms, 3,000 k-points, 5 steps): 23 s on 16 vCPUs (AMD EPYC).", "r²SCAN single point with band energies (4 atoms, 576 k-points, bands at 446 k-points): 18 s on 4 vCPUs (AMD EPYC).", "r²SCAN single point with density of states (4 atoms, 1,944 k-points): 36 s on 4 vCPUs (AMD EPYC).", "r²SCAN+SOC single point with density of states (4 atoms, 1,944 k-points): 30 s on 16 vCPUs (AMD EPYC).", "Together these used 42 vCPU-minutes."]}}